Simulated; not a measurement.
{"material": "amorphous SiO₂/largely crystalline HfO₂ with an oxide layer of 75% Mg and 25% Ge", "family": "dipole layers between amorphous silica and largely crystalline hafnia", "design": {"dopant": "Ge", "codopant": "Mg", "share": 75}, "added_cations_1e14_per_cm2": {"Ge": 1.81, "Mg": 5.44}, "method": "Learned potentials made this structure. NEP89 quenched the two films, and PET-MAD relaxed them, and then, with every mass set to 25 u, melted the middle of the stack at 5000 K, held it at 3200 K for 4.5 ps, cooled it to 1400 K in 9 ps and then to 100 K, and relaxed it. r²SCAN at 500 eV (PAW, Γ point, dipole correction) then relaxed it for up to 12 steps, towards 0.12 eV/Å. Atoms tagged 0 stayed where the potentials put them, and those tagged 2 moved as one body. The undoped stacks' and crystalline oxides' values were calculated beforehand in the DFT code, with the same PAW files. A threshold shift is the vacuum step of a blank, which is the same stack with a layer of HfO₂, less this stack's.", "check_against_measurements": "This method missed its check: for six elements, differences between mean shifts were 0.32 V off, where 0.25 was allowed and predicting no change gives 0.44. That supports a large change's direction, and not its size. The other quantities are unchecked. No measured shift was compared for Ge.", "limits": "There is no silicon channel, gate metal or fixed charge, and the layer was put at the interface by hand. The potentials have no explicit long-range electrostatics. PET-MAD's energies favour large dipoles more than r²SCAN's do, so it probably exaggerates differences between layers. The slab's free faces can set its gap. The melt's height is fixed by an assumed volume for each oxide, which the added thickness mostly repeats.", "note": "This is one small glass. Its step scatters from glass to glass by 0.6 to 1.2 V, depending on the layer, so only the mean of many is a prediction. A state's shares are as the DFT code divides it among the atoms, and another division would give other shares.", "zero_of_the_shifts": "The blank only adds HfO₂ to HfO₂, which should shift nothing, yet its vacuum step lies 0.26 ± 0.05 V from that of the stack with no layer, for an unknown cause. So the zero of these shifts is unsure by about that much, and those from the blank were mostly more negative than the measured ones.", "threshold_shift_of_all_cells_V": {"mean": -0.305, "standard_error": 0.086, "cells": 127, "mean_from_the_stack_with_no_layer": -0.042}, "r2SCAN": {"vacuum_step_hafnia_less_silica_eV": -1.061, "slab_gap_eV": 3.895, "highest_filled_state_shares": {"O": 0.91, "Si": 0.0, "Hf": 0.06, "Ge": 0.0, "Mg": 0.02}, "lowest_empty_state_shares": {"O": 0.4, "Si": 0.0, "Hf": 0.59, "Ge": 0.0, "Mg": 0.0}, "threshold_shift_V": -0.354, "largest_force_left_eV_per_angstrom": 0.101, "dopants": {"Ge": {"effective_coordination_number": 3.91, "oxygen_bond_angstrom": 1.749, "share_of_its_oxygens_on_Si": 0.12, "share_of_its_oxygens_on_Hf": 0.75}, "Mg": {"effective_coordination_number": 4.07, "oxygen_bond_angstrom": 2.001, "share_of_its_oxygens_on_Si": 0.6, "share_of_its_oxygens_on_Hf": 0.55}}, "Si_O_Si_bridges": 41, "oxygens_on_one_Si": 14, "O_O_bonds": 0}, "structure_from_the_learned_potentials": {"cell_angstrom": [10.5, 10.5, 28.0], "elements": "O O O O O Si Si O Si Si Si O Si Si O O O Si O Si Si O O Si Si Si O O O O O Si O O O O O O O O Si O O O Si O O O O O O O O Si O O O Si Si O Si Si Si O Si O Si O O O O O Hf O O O Hf O Hf O O O O O O O Hf O O O Hf Hf O O O O Hf O O O O O O Hf Hf O Hf O Hf O O Hf O O Hf Hf O O Hf O Hf O Hf O Hf O Hf O O Hf O Hf O O Hf O O O O O O O Hf Hf Ge O Mg Ge O O O O Mg Mg O O O O O Mg Mg Mg", "tags": "101011000000111100101101001100010011001110100001010111001011010010110110211222221212112212212221212111111112222111222112211211122212121221211211111111111111111111", "positions_angstrom": [[1.346, 9.233, 11.503], [6.463, 9.793, 5.16], [9.706, 7.504, 10.537], [7.145, 3.904, 5.541], [8.328, 5.924, 12.128], [9.448, 0.864, 8.954], [5.062, 9.721, 5.998], [4.737, 3.018, 6.084], [2.286, 0.317, 6.078], [1.471, 7.931, 7.347], [6.609, 5.971, 8.434], [3.157, 4.156, 7.814], [2.13, 5.415, 11.897], [9.667, 6.071, 11.152], [1.465, 8.303, 8.946], [1.558, 1.314, 12.845], [5.326, 6.929, 8.059], [5.747, 4.28, 6.276], [2.638, 4.357, 13.014], [3.699, 2.698, 7.274], [1.454, 9.586, 9.946], [4.182, 1.895, 11.202], [3.79, 0.089, 5.442], [3.428, 0.95, 15.597], [8.681, 3.822, 6.109], [6.807, 9.943, 8.428], [10.376, 10.279, 9.769], [6.254, 0.14, 11.909], [4.597, 8.189, 5.889], [6.177, 4.528, 7.827], [0.676, 4.201, 8.453], [3.473, 1.556, 9.773], [8.748, 3.639, 7.729], [8.982, 10.395, 5.221], [0.528, 5.688, 11.987], [6.683, 5.82, 10.033], [1.889, 9.407, 6.79], [8.011, 6.479, 7.713], [9.701, 2.288, 9.664], [7.806, 0.628, 9.03], [2.135, 4.06, 9.092], [4.516, 2.015, 8.493], [1.068, 8.92, 14.741], [9.978, 0.842, 7.438], [9.97, 1.032, 5.822], [5.452, 10.163, 7.538], [8.366, 7.775, 5.398], [2.197, 2.549, 9.68], [2.732, 6.909, 7.095], [5.132, 8.272, 11.758], [0.962, 0.732, 5.214], [4.238, 7.496, 14.125], [2.756, 0.076, 9.658], [4.516, 7.048, 12.619], [9.45, 2.54, 5.462], [2.49, 1.681, 6.952], [7.784, 8.816, 12.165], [7.912, 9.303, 5.739], [6.401, 9.135, 11.333], [6.474, 9.059, 9.724], [9.066, 6.73, 6.453], [6.906, 5.402, 11.579], [4.341, 6.862, 6.749], [4.889, 5.607, 5.844], [8.106, 3.292, 13.095], [9.337, 5.275, 5.771], [9.723, 3.771, 9.005], [5.598, 5.831, 12.424], [0.046, 7.358, 6.783], [2.446, 5.021, 10.322], [9.324, 4.868, 10.08], [7.828, 9.237, 7.373], [9.599, 9.392, 21.3], [10.073, 0.514, 17.375], [7.006, 8.011, 17.194], [0.212, 0.642, 21.02], [6.93, 7.641, 22.391], [5.779, 2.391, 22.83], [4.34, 2.39, 21.31], [2.971, 9.383, 22.772], [9.15, 2.453, 19.124], [0.527, 5.892, 22.836], [2.008, 1.03, 16.491], [5.78, 5.895, 22.83], [4.044, 4.182, 17.291], [1.604, 2.326, 18.654], [6.931, 4.142, 22.396], [2.97, 5.886, 22.784], [3.838, 9.452, 19.176], [0.212, 4.14, 21.023], [9.596, 2.392, 21.302], [8.367, 7.462, 18.631], [2.934, 0.64, 20.825], [5.459, 4.14, 21.014], [2.97, 2.382, 22.789], [3.046, 6.747, 12.022], [9.598, 5.892, 21.299], [9.522, 5.875, 19.145], [0.527, 2.389, 22.84], [4.18, 5.913, 19.197], [1.825, 8.675, 17.352], [7.008, 5.974, 18.724], [6.199, 9.836, 14.869], [7.631, 10.359, 13.556], [2.954, 8.062, 15.487], [9.579, 0.145, 12.916], [8.263, 4.273, 18.607], [5.461, 7.638, 21.004], [4.342, 5.888, 21.309], [2.937, 7.628, 20.824], [8.218, 2.395, 22.768], [3.032, 7.634, 18.689], [1.86, 6.375, 15.565], [7.097, 0.277, 17.51], [1.679, 7.637, 22.409], [1.677, 4.137, 22.416], [8.187, 4.142, 20.811], [9.804, 7.481, 17.022], [0.428, 2.404, 16.875], [8.187, 0.646, 20.811], [6.928, 0.642, 22.393], [6.82, 3.914, 17.338], [3.157, 0.837, 18.502], [8.218, 9.392, 22.76], [0.056, 9.262, 16.361], [9.703, 4.166, 17.135], [8.571, 0.592, 18.7], [2.934, 4.129, 20.832], [0.528, 9.389, 22.837], [4.344, 9.388, 21.302], [1.669, 3.985, 16.588], [1.679, 0.638, 22.411], [3.321, 10.105, 14.674], [0.215, 7.642, 21.015], [2.76, 4.042, 18.699], [5.779, 9.392, 22.823], [8.219, 5.895, 22.763], [9.229, 9.272, 19.178], [8.189, 7.639, 20.808], [5.251, 5.199, 15.436], [1.704, 5.925, 18.526], [5.457, 0.642, 21.008], [5.395, 5.64, 17.367], [0.554, 5.746, 16.942], [10.444, 1.653, 13.327], [7.047, 3.74, 11.803], [3.329, 4.375, 15.3], [7.091, 9.493, 16.304], [4.375, 0.736, 16.906], [3.701, 2.308, 14.717], [8.676, 9.608, 15.392], [7.277, 1.884, 13.438], [9.773, 9.117, 11.516], [6.578, 3.829, 15.441], [4.156, 7.383, 17.03], [10.314, 2.005, 15.017], [9.561, 2.918, 12.485], [4.11, 2.398, 19.233], [8.035, 4.214, 14.345], [6.035, 2.003, 11.718], [1.911, 9.912, 13.225], [3.06, 2.501, 12.821]]}, "structure_after_r2SCAN": {"cell_angstrom": [10.5, 10.5, 28.0], "elements": "O O O O O Si Si O Si Si Si O Si Si O O O Si O Si Si O O Si Si Si O O O O O Si O O O O O O O O Si O O O Si O O O O O O O O Si O O O Si Si O Si Si Si O Si O Si O O O O O Hf O O O Hf O Hf O O O O O O O Hf O O O Hf Hf O O O O Hf O O O O O O Hf Hf O Hf O Hf O O Hf O O Hf Hf O O Hf O Hf O Hf O Hf O Hf O O Hf O Hf O O Hf O O O O O O O Hf Hf Ge O Mg Ge O O O O Mg Mg O O O O O Mg Mg Mg", "tags": "101011000000111100101101001100010011001110100001010111001011010010110110211222221212112212212221212111111112222111222112211211122212121221211211111111111111111111", "positions_angstrom": [[1.284, 9.245, 11.469], [6.463, 9.793, 5.16], [9.639, 7.476, 10.543], [7.145, 3.904, 5.541], [8.288, 5.88, 12.152], [9.427, 0.868, 8.944], [5.062, 9.721, 5.998], [4.737, 3.018, 6.084], [2.286, 0.317, 6.078], [1.471, 7.931, 7.347], [6.609, 5.971, 8.434], [3.157, 4.156, 7.814], [2.077, 5.43, 11.876], [9.611, 6.042, 11.156], [1.441, 8.285, 8.942], [1.427, 1.471, 12.73], [5.326, 6.929, 8.059], [5.747, 4.28, 6.276], [2.573, 4.373, 13.0], [3.699, 2.698, 7.274], [1.414, 9.582, 9.915], [4.122, 1.88, 11.172], [3.79, 0.089, 5.442], [3.4, 1.013, 15.463], [8.681, 3.822, 6.109], [6.807, 9.943, 8.428], [10.341, 10.258, 9.725], [6.255, 0.159, 11.677], [4.597, 8.189, 5.889], [6.177, 4.528, 7.827], [0.676, 4.201, 8.453], [3.438, 1.534, 9.74], [8.748, 3.639, 7.729], [8.982, 10.395, 5.221], [0.479, 5.667, 11.974], [6.682, 5.87, 10.029], [1.889, 9.407, 6.79], [8.011, 6.479, 7.713], [9.698, 2.284, 9.666], [7.784, 0.644, 9.02], [2.13, 4.05, 9.081], [4.516, 2.015, 8.493], [0.844, 9.033, 14.562], [9.978, 0.842, 7.438], [9.97, 1.032, 5.822], [5.452, 10.163, 7.538], [8.366, 7.775, 5.398], [2.172, 2.529, 9.632], [2.732, 6.909, 7.095], [4.987, 8.36, 11.636], [0.962, 0.732, 5.214], [4.143, 7.646, 14.04], [2.72, 0.06, 9.613], [4.428, 7.15, 12.559], [9.45, 2.54, 5.462], [2.49, 1.681, 6.952], [7.662, 8.758, 12.143], [7.912, 9.303, 5.739], [6.335, 9.112, 11.242], [6.515, 8.964, 9.652], [9.066, 6.73, 6.453], [6.837, 5.46, 11.581], [4.341, 6.862, 6.749], [4.889, 5.607, 5.844], [7.887, 3.347, 13.107], [9.337, 5.275, 5.771], [9.722, 3.767, 9.004], [5.55, 5.973, 12.392], [0.046, 7.358, 6.783], [2.435, 4.984, 10.332], [9.29, 4.854, 10.07], [7.828, 9.237, 7.373], [9.365, 9.463, 21.067], [10.004, 0.557, 17.228], [6.766, 8.479, 17.216], [-0.022, 0.713, 20.788], [6.696, 7.713, 22.158], [5.545, 2.463, 22.597], [4.106, 2.461, 21.078], [2.737, 9.454, 22.54], [9.002, 2.547, 18.886], [0.293, 5.963, 22.603], [2.004, 1.295, 16.335], [5.546, 5.966, 22.597], [3.774, 4.186, 17.054], [1.38, 2.434, 18.483], [6.697, 4.214, 22.163], [2.736, 5.958, 22.551], [3.611, 9.51, 18.963], [-0.022, 4.211, 20.791], [9.362, 2.463, 21.07], [8.148, 7.572, 18.399], [2.7, 0.711, 20.592], [5.225, 4.211, 20.782], [2.736, 2.454, 22.556], [2.969, 6.768, 11.985], [9.364, 5.963, 21.066], [9.274, 5.945, 18.929], [0.293, 2.46, 22.607], [3.944, 5.948, 18.966], [1.597, 8.746, 17.153], [6.809, 6.09, 18.319], [5.984, 10.069, 14.677], [7.529, 10.389, 13.416], [2.741, 8.154, 15.31], [9.463, 0.233, 12.726], [8.016, 4.345, 18.351], [5.227, 7.709, 20.772], [4.108, 5.959, 21.077], [2.703, 7.699, 20.592], [7.984, 2.467, 22.535], [2.811, 7.7, 18.467], [1.646, 6.475, 15.33], [7.035, 0.751, 17.177], [1.445, 7.708, 22.177], [1.443, 4.208, 22.183], [7.953, 4.213, 20.578], [9.544, 7.524, 16.772], [0.238, 2.493, 16.722], [7.953, 0.717, 20.578], [6.694, 0.714, 22.161], [6.5, 3.891, 17.203], [2.973, 0.914, 18.303], [7.984, 9.464, 22.528], [-0.193, 9.31, 16.171], [9.475, 4.229, 16.913], [8.439, 0.701, 18.484], [2.7, 4.201, 20.599], [0.294, 9.461, 22.604], [4.11, 9.459, 21.069], [1.412, 4.078, 16.308], [1.445, 0.709, 22.179], [3.131, 10.205, 14.527], [-0.019, 7.714, 20.783], [2.524, 4.133, 18.494], [5.545, 9.463, 22.591], [7.985, 5.967, 22.53], [9.048, 9.355, 18.954], [7.955, 7.711, 20.576], [4.985, 5.212, 15.221], [1.468, 6.0, 18.265], [5.223, 0.713, 20.776], [5.137, 5.638, 17.122], [0.313, 5.812, 16.689], [10.288, 1.75, 13.192], [6.885, 3.802, 11.769], [3.068, 4.489, 15.081], [6.819, 9.835, 16.163], [4.29, 0.633, 16.771], [3.851, 2.343, 14.594], [8.445, 9.741, 15.254], [7.135, 1.881, 13.296], [9.709, 9.101, 11.481], [6.047, 3.568, 15.326], [3.936, 7.434, 16.826], [10.136, 1.94, 14.897], [9.379, 3.084, 12.507], [3.91, 2.474, 19.003], [7.622, 4.163, 14.4], [5.999, 2.018, 11.564], [1.74, 10.068, 13.129], [3.039, 2.522, 12.754]]}, "run_times": ["melt and quench of 2 cells with the learned potential PET-MAD, 64 runs (162 atoms): 1,965 to 5,062 s each on 4 vCPUs (AMD EPYC, Intel Xeon).", "r²SCAN relaxation, 128 runs (162 atoms): 95 to 1,274 s each on 16 vCPUs (AMD EPYC, Intel Xeon).", "HSE06 single point, 3 runs (162 atoms): 422 to 584 s each on 16 vCPUs (AMD EPYC)."]}